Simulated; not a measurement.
{"formula": "CuGaAl4Se8", "space_group": "P-42m", "property": "refractive index and optical absorption", "method": {"name": "r²SCAN by independent particles, moved to HSE06's gap, without excitons, local fields, phonons or spin–orbit coupling", "program": "dft", "known_error": "In our tests on 54 crystals with direct gaps over 1.2 eV, it missed the refractive index measured below the gap by 3% on average, while Abbe numbers were about a quarter too high, and absorption near the edge was often only half the measured."}, "notes": ["The onsets share the error of HSE06's gap. In our tests on 80 compounds of Cu or Ag, HSE06 missed the measured gap by 0.35 eV on average, and was usually too narrow.", "The remaining notes are on the crystal's structure and ground state.", "r²SCAN puts Cu's and Ag's filled d levels too high, so such a compound's gap is typically 0.6 to 1.1 eV too narrow, and can close."], "structure": {"cell": {"a": 5.458, "c": 11.204}, "sites": [["Cu", "1a", 0, 0, 0], ["Ga", "1b", 0.5, 0.5, 0.5], ["Al", "4m", 0, 0.5, 0.246], ["Se", "4n", 0.2366, 0.2366, 0.382], ["Se", "4n", 0.2573, 0.2573, 0.876]], "relaxed_in": "r²SCAN", "starting_structure": "a calculated one, made by putting other elements into a structure from the Materials Project or the Crystallography Open Database and relaxing it with the learned potential PET-OMat"}, "values": {"refractive_index_at_long_wavelengths": 2.43, "electronic_permittivity": 5.91, "refractive_index_at_589_nm": 2.59, "refractive_index_at_589_nm_by_polarisation": {"across c": 2.56, "along c": 2.65}, "birefringence_at_long_wavelengths": 0.066, "birefringence_at_589_nm": 0.086, "abbe_number": null, "onset_of_direct_absorption_at_1_per_μm_eV": 2.38, "onset_above_band_gap_eV": 0.36, "onset_of_direct_absorption_at_10_per_μm_eV": 3.45, "direct_absorption_at_589_nm_per_μm": 0, "efficiency_of_an_ideal_solar_cell_0.5_μm_thick_by_direct_absorption_percent": 11.6}, "ground_state": {"method": "r²SCAN", "program": "dft", "energy_above_hull_meV_per_atom": 9, "magnetic_order": "none"}, "notes_on_the_results": {"notes": ["Every transition is moved up by 0.80 eV, which makes the least direct gap 2.22 eV, as in HSE06. The band gap in HSE06 is 2.02 eV, and without phonons nothing is absorbed between the two.", "The transition across r²SCAN's least direct gap, at M, is weak: its Kane energy 2|p|²/m is 0.10 eV, as a mean over polarisations (0.15 across c and 0.00 along c). That is summed over the 2 transitions within about 0.03 eV of the lowest. The first transition at that point whose mean Kane energy is 1 eV or more lies 0.85 eV higher.", "Some polarisation reaches 1 per μm at 2.32 eV, and at 2.58 eV all of them do, a spread of 0.27 eV. By axis, it is first reached at 2.32 eV across c and 2.58 eV along c.", "Up to 9 eV, the mean ε₂, smoothed, has a peak of 12 at 7.0 eV.", "The mean index rises by 0.1314 from 656 to 486 nm, for an Abbe number of 12.1, which doesn't count, since the crystal absorbs at or near those wavelengths.", "Sunlight (AM1.5G) offers 14.2 mA/cm² above the band gap of 2.02 eV, of which a film 500 nm thick on a mirror, with no reflection at its front, absorbs 7.4 by direct transitions. With only the radiative loss of a perfect absorber with that gap, a film's efficiency would be 11.6%."]}, "run_times": {"this_property": ["HSE06 single point with band energies (14 atoms, 75 k-points, bands at 5 k-points): 47 s on 16 vCPUs (AMD EPYC).", "r²SCAN single point with independent-particle optics, 2 runs (14 atoms, 75 k-points): 30 s (1 k-point for the optics, 21 empty bands) and 6.1 min (62 empty bands) on 4 vCPUs (AMD EPYC).", "Together these used 39 vCPU-minutes."]}}